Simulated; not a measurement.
{"property": "core-level binding energies and their shifts (XPS)", "surface": "amorphous HfO₂ with 6.7 F per nm²", "species": "aniline (aniline), adsorbed whole. Its N is bonded to 1 Hf of the surface.", "structure_from": "r²SCAN+rVV10 in our DFT code relaxed it, after a search with a learned potential. It's the lowest structure found in which the adsorbate stays whole, and its reactions, which may lead lower, weren't searched for. In that functional it lies at -1.63 eV from the clean slab and the free adsorbate.", "series": ["Core levels after adsorption of aniline on amorphous HfO₂, changing how the surface is ended"], "slab": "The slab was cut from a glass that the learned potential PET-MAD-S 1.6 quenched from the melt, and that r²SCAN+rVV10 relaxed to zero stress. Its lower part is held, and carries three split water molecules. That potential placed the water, and annealed the slab, and r²SCAN+rVV10 then chose among several forms. The top's F atoms took the places of the hydroxyls from four split water molecules. Here its cell has 55 O, 28 Hf, 8 F, 13 H, N and 6 C in all, on 1.19 nm², which makes 0.84 of the added species per nm². This is one patch of 1.2 nm² of one glass, whose sites differ from each other and from other patches'. The clean face is metastable, as a rearranged form of a slab of 97 atoms lies about 0.3 eV lower in r²SCAN+rVV10.", "definition": "A binding energy is the energy that takes one electron out of that atom's core shell, with the other electrons relaxed and the nuclei held, as in the main line of an X-ray photoelectron spectrum (XPS). It counts from the clean face's vacuum level, with the substrate's own lines held where they are on the clean face, as spectra are aligned in practice. A measured spectrum counts from the sample's Fermi level, and so lies several eV lower, so it's the distances between the lines here, the substrate's included, that compare with one. A shift is this line less the other, so that a positive one is a higher binding energy. Its initial-state part is the change in the depth of the shell's Kohn–Sham level without a hole, and its final-state part is the rest, which is negative where the hole is better screened. Satellites, multiplets and vibrations are left out.", "method": "Plane-wave PAW DFT in VASP 6.6.1, in r²SCAN, HSE06 and PBEsol, all on that one structure, with a cutoff of 450 eV, real-space projectors, Gaussian smearing of 0.05 eV, the Γ point, and the Coulomb kernel cut off across the vacuum. The PAW files are O, Hf_sv_GW, F, H, N_GW and C. Each energy is the difference of two self-consistent total energies, with and without the hole (ΔSCF). The hole is spherical and has no spin, and the rest of the core is frozen. The runs have no spin. The electron leaves the slab. Our own classical correction turns the thin slab, with a hole in every cell, into a thick solid with one hole. It treats the hole as a charge in a layered dielectric (after Komsa and Pasquarello, Phys. Rev. Lett. 110, 095505, 2013), whose permittivity is the slab's own answer to a field in r²SCAN. With a hole the bands' fillings are held, with few or no empty bands, so VASP's warnings of too few bands and of their order are expected. The energy is minimised until a step gains under 3 meV, or for at most 16 steps (twice, if those still gain over 30), in PBEsol from the ground state's orbitals, and then in each other functional from the last one's. That aims at the state which grows out of the ground state, though where the hole pulls an empty level down, electrons can drift into it. Charges are Bader's, from critic2, and count the hole's own. They're only a rough guide to a shift, since a hole makes its atom's basin swell, and the border between two atoms of one element moves easily. So a species' gain of Bader electrons overstates what the hole draws from the slab, most of all where its atom is bonded to the surface. A bond here is a distance within about 0.4 Å of the sum of two covalent radii.", "scale": "The calculation gives only differences, so each functional is made to match one measured line of each element, which no shift depends on: N 1s at 405.52 eV in NH3 gas (as given by Jana and Herbert, 2023); C 1s at 290.84 eV in CH4 gas (as given by Wang and Chong, 2025); Hf 4f7/2 at 14.2 eV from the Fermi level in hafnium (as given by the X-Ray Data Booklet), with HSE06 made to match r²SCAN on HfCl4 gas instead; O 1s at 539.9 eV in H2O gas (as given by Ozaki et al., 2016). ", "known_errors": "Our lab check was on OH, water and small molecules on oxides, half of them on TiO₂. r²SCAN missed 14 measured shifts between two lines of one element in one sample by 0.30 eV on average, or 11% of their mean size (HSE06 by 0.31 eV and PBEsol by 0.29 eV), and by 1.1 at most, and had the right sign in 14 of the 14 of 0.2 eV or more. It missed 4 distances between lines of unlike elements by 0.34 eV on average, or 0.16% (HSE06 by 0.26 eV and PBEsol by 0.53 eV), and by 0.5 at most. That met our own marks. It had no case like this one, with such a species on this sort of substrate, so these values' errors may be larger. A transition metal's own line in a compound is less sure: r²SCAN missed 6 measured shifts of Ti, Cr, Fe and Co between gases by 0.45 eV on average, or 18% (HSE06 by 0.30 eV). The scale of Hf is set in a metallic crystal, and carries over to other materials less well. On such scales r²SCAN's binding energies of gases were off from measurements by -0.1 to +0.1 eV for Sn, -1.2 to -0.3 eV for Ti, -1.1 to -0.3 eV for Cr, +0.3 to +0.4 eV for Fe and +0.2 to +0.9 eV for Co (at most 0.3%), and no other element was tested. A distance between such a line and another element's has that error too, and shifts between like compounds should be surer. On the molecules by which we chose the PAW files, r²SCAN's shifts differed on average from those of all-electron PySCF, whose whole core relaxes, by 0.04 eV for N (1%; 8 molecules; 0.02 eV in the final-state part alone), 0.05 eV for C (1%; 10 molecules; 0.03 eV in the final-state part alone), 0.04 eV for Hf (2%; 3 molecules; 0.25 eV in the final-state part alone) and 0.03 eV for O (2%; 8 molecules; 0.05 eV in the final-state part alone). In tests on a few insulators and semiconductors, a line moved by 0.03 eV on average and 0.16 at most with the holes twice as far apart, at the same coverage (21 holes, in PBEsol); by 0.03 eV on average and 0.10 at most with a thicker slab (9 holes, in PBEsol); by 0.01 eV on average and 0.08 at most with a finer k-mesh (15 holes, in PBEsol); by 0.03 eV on average and 0.13 at most with a cutoff of 600 eV and exact projectors (9 holes, in r²SCAN). Between our thin slabs of one compound, the distance of the substrate's own lines from each other varies by up to about 0.4 eV (0.7 in SrTiO₃). No shift of a surface species from a free molecule was checked against measurements, and such a one also has the error of the face's vacuum level. The lines are for this coverage, and include the field of the species in the other cells. In three PBEsol tests outside metals, a quarter of the coverage moved a line by 0.14 to 0.37 eV, or 14 to 27% of the species' change to the vacuum level. A line also depends on its structure: bonds 0.02 Å shorter moved one molecule's Hf 4f by 0.22 eV.", "substrate": {"about": "Its own lines are of a hole on one atom near the clean slab's middle, which is only 7 Å under its outermost atoms, moved by their initial-state shifts to the mean of that element's atoms there.", "binding_energy_eV": {"Hf 4f7/2": {"r²SCAN": 21.88, "HSE06": 21.89, "PBEsol": 21.55}, "O 1s": {"r²SCAN": 535.63, "HSE06": 535.63, "PBEsol": 535.78}}, "standard_deviation_of_those_atoms'_levels_in_r²SCAN_eV": {"Hf": 0.26, "O": 0.31}, "electronic_permittivity_in_the_slab's_middle_in_r²SCAN": 4.3, "change_of_the_vacuum_level_from_the_clean_face's_in_r²SCAN_eV": -0.91}, "lines": [{"line": "N 1s", "atom": "N1", "which_is": "N in aniline, bonded to 2 H and C, and to Hf of the surface", "atoms_like_it_with_itself": 1, "bond_lengths_ang": {"H": [1.02, 1.02], "C": [1.44], "surface Hf": [2.47]}, "height_over_the_clean_face's_outermost_heavy_atom_ang": -0.4, "binding_energy_eV": {"r²SCAN": 406.58, "HSE06": 406.64, "PBEsol": 406.52}, "shifts": [{"from": "free aniline's N bonded to 2 H and C", "eV": {"r²SCAN": 1.3, "HSE06": 1.36, "PBEsol": 1.21}, "initial-state_part_in_r²SCAN_eV": 2.46, "final-state_part_in_r²SCAN_eV": -1.16}], "in_r²SCAN": {"bader_charge_without_and_with_the_hole_e": [-1.27, -1.25], "species'_gain_of_bader_electrons_with_the_hole": 0.14, "correction_for_the_hole's_images_already_included_eV": 2.81}}, {"line": "C 1s", "atom": "C2", "which_is": "C in aniline, bonded to 2 C and N", "atoms_like_it_with_itself": 1, "bond_lengths_ang": {"C": [1.39, 1.4], "N": [1.44]}, "height_over_the_clean_face's_outermost_heavy_atom_ang": -0.4, "binding_energy_eV": {"r²SCAN": 292.07, "HSE06": 292.17, "PBEsol": 292.06}, "shifts": [{"from": "free aniline's C bonded to N and 2 C", "eV": {"r²SCAN": 0.74, "HSE06": 0.76, "PBEsol": 0.66}, "initial-state_part_in_r²SCAN_eV": 1.93, "final-state_part_in_r²SCAN_eV": -1.19}], "in_r²SCAN": {"bader_charge_without_and_with_the_hole_e": [0.24, -0.86], "species'_gain_of_bader_electrons_with_the_hole": 0.12, "correction_for_the_hole's_images_already_included_eV": 2.81}}, {"line": "C 1s", "atom": "C3", "which_is": "C in aniline, bonded to H and 2 C", "atoms_like_it_with_itself": 5, "bond_lengths_ang": {"H": [1.08], "C": [1.39, 1.39]}, "height_over_the_clean_face's_outermost_heavy_atom_ang": -0.4, "binding_energy_eV": {"r²SCAN": 290.74, "HSE06": 290.82, "PBEsol": 290.71}, "shifts": [{"from": "free aniline's C bonded to H and 2 C (the one at 290.08 eV in r²SCAN, 1.39 and 1.39 Å from its heavy neighbours)", "eV": {"r²SCAN": 0.66, "HSE06": 0.68, "PBEsol": 0.57}, "initial-state_part_in_r²SCAN_eV": 1.72, "final-state_part_in_r²SCAN_eV": -1.06}], "in_r²SCAN": {"bader_charge_without_and_with_the_hole_e": [-0.04, -1.23], "species'_gain_of_bader_electrons_with_the_hole": 0.1, "range_of_the_like_atoms'_initial-state_shifts_from_this_one_eV": [-0.15, 0.14], "correction_for_the_hole's_images_already_included_eV": 2.81}}, {"line": "Hf 4f7/2", "atom": "Hf4", "which_is": "surface Hf bonded to 3 O and 4 F, and to N of the species", "atoms_like_it_with_itself": 1, "bond_lengths_ang": {"O": [2.01, 2.01, 2.03], "F": [2.19, 2.26, 2.27, 2.47], "species N": [2.47]}, "height_over_the_clean_face's_outermost_heavy_atom_ang": -2.7, "binding_energy_eV": {"r²SCAN": 22.65, "HSE06": 22.68, "PBEsol": 22.26}, "shifts": [{"from": "the substrate's own line", "eV": {"r²SCAN": 0.77, "HSE06": 0.79, "PBEsol": 0.71}, "initial-state_part_in_r²SCAN_eV": 0.61, "final-state_part_in_r²SCAN_eV": 0.16}], "in_r²SCAN": {"bader_charge_without_and_with_the_hole_e": [2.7, 2.85], "correction_for_the_hole's_images_already_included_eV": 2.44}}], "agreement_of_the_functionals": {"shifts_whose_sign_they_agree_on": 4, "shifts_whose_sign_they_disagree_on": 0, "their_mean_span": "0.11 eV, or 13% of the shifts' mean size"}, "clean_face's_top_atoms'_binding_energies_in_r²SCAN_eV": ["Hf bonded to 5 O and F, 3.2 Å deep: 22.53", "Hf bonded to 6 O and F, 3.5 Å deep: 22.35", "Hf bonded to 5 F and O, 1.8 Å deep: 23.44", "Hf bonded to 3 O and 4 F, 2.7 Å deep: 22.87", "Hf bonded to 4 O and 2 F, 3.4 Å deep: 22.77"], "structure": {"about": "In Å, with z along the outward normal. The atoms with lines are numbered, and the rest of the species and the slab's nearest atoms follow.", "cell_ang": [[11.045, 0.0, 0.0], [-0.301, 10.819, 0.0], [0.0, 0.0, 23.0]], "atoms": ["N1 0.00 0.00 0.00", "C2 1.41 0.30 0.02", "C3 3.17 1.94 -0.02", "Hf4 -1.01 0.00 -2.25", "C 1.82 1.62 0.11", "C 4.12 0.94 -0.20", "C 3.72 -0.39 -0.21", "C 2.37 -0.72 -0.11", "H -0.19 -0.92 0.38", "H -0.52 0.69 0.53", "H 1.10 2.40 0.27", "H 3.47 2.98 0.04", "H 5.18 1.19 -0.28", "H 4.45 -1.18 -0.30", "H 2.06 -1.76 -0.05", "O -1.88 1.15 -3.64", "O 0.78 0.30 -3.12", "O -1.29 -1.41 -3.68", "F -2.32 -1.60 -1.55", "F -0.44 2.10 -1.62", "F -2.77 1.07 -1.30", "F 1.10 4.17 -1.22", "F 0.55 -1.87 -1.80", "O 4.15 -1.92 -2.86", "F -1.35 3.67 0.38", "Hf 2.12 -1.40 -3.01", "O -4.85 3.41 -2.34", "Hf -1.07 4.00 -1.49", "O -4.16 -0.42 -3.14", "Hf -3.75 1.69 -3.07", "Hf -3.15 -2.30 -3.45", "O 3.81 5.21 -2.58", "Hf -0.53 -1.30 -5.56", "O 2.62 3.13 -3.43"]}, "run_times": ["the ground state of a slab in VASP, in PBEsol and then r²SCAN and then HSE06, with its answer to a field (111 atoms): 2,244 s on 16 vCPUs (AMD EPYC).", "a core hole of a slab in VASP, in PBEsol and then r²SCAN and then HSE06, 4 runs (111 atoms): 1,254 to 2,149 s each on 16 vCPUs (AMD EPYC)."]}